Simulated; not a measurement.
{"formula": "C6H6NNaO3S", "space_group": "P2_1/c", "property": "band gap", "method": {"name": "HSE06, without phonons or spin–orbit coupling, but for the values that name the coupling", "program": "dft", "known_error": "In our tests on crystals other than halides to which it gave 4 to 6 eV, HSE06 missed 14 measured band gaps by 0.4 eV on average, nearly always too narrow, and 28 edges of absorption by as much, either way."}, "notes": ["HSE06's band edges were sought on its k-mesh, at points where the ground state's bands lie at or near their edges, and where its own levels pointed to a narrower gap. So a place that symmetry doesn't fix is usually taken from those bands, and is only rough.", "Coordinates of k are in the reciprocal axes of the conventional cell."], "structure": {"cell": {"a": 13.812, "b": 4.894, "c": 11.263, "beta": 98.41}, "sites": [["Na", "4e", 0.054, 0.0163, 0.134], ["C", "4e", 0.2431, 0.4999, 0.8924], ["C", "4e", 0.2557, 0.1759, 0.2969], ["C", "4e", 0.3188, 0.6688, 0.9445], ["C", "4e", 0.3456, 0.1692, 0.2533], ["C", "4e", 0.4081, 0.6682, 0.9017], ["C", "4e", 0.4204, 0.5002, 0.8051], ["O", "4e", 0.0653, 0.6667, 0.8329], ["O", "4e", 0.0888, 0.242, 0.4555], ["O", "4e", 0.1391, 0.7015, 0.043], ["N", "4e", 0.1799, 0.1629, 0.7434], ["H", "4e", 0.1373, 0.0795, 0.7999], ["H", "4e", 0.1965, 0.0245, 0.6826], ["H", "4e", 0.3061, 0.6973, 0.5174], ["H", "4e", 0.3556, 0.1982, 0.6787], ["H", "4e", 0.4673, 0.7027, 0.443], ["H", "4e", 0.4896, 0.4985, 0.7703], ["S", "4e", 0.1257, 0.5327, 0.9353]], "relaxed_in": "r²SCAN+rVV10", "starting_structure": "a measured one from the Crystallography Open Database"}, "values": {"band_gap_eV": 4.13, "gap_type": "indirect", "valence_top_at": "zone-boundary point k = (0.5, 0.5, 0)", "conduction_bottom_at": "zone-boundary point k = (0.5, 0, 0)", "least_direct_gap_eV": 4.27, "least_direct_gap_at": "near k = (0.5, 0.36, 0)", "band_gap_with_spin_orbit_eV": 4.13}, "ground_state": {"method": "r²SCAN+rVV10", "program": "dft", "energy_above_hull_meV_per_atom": 165, "band_gap_eV": 3.36, "magnetic_order": "none"}, "notes_on_the_results": {"notes": ["Spin–orbit coupling doesn't change the gap in r²SCAN on this structure, and so is taken not to change HSE06's.", "The remaining notes are on the crystal's structure and ground state.", "Its volume ends 5% smaller than in the measured structure from which it began. The calculation leaves out thermal and zero-point expansion."]}, "run_times": {"this_property": ["HSE06 single point with band energies (72 atoms, 8 k-points, bands at 6 k-points): 29 s on 32 vCPUs (AMD EPYC).", "r²SCAN single point, 2 runs (72 atoms): 10 s (12 k-points) and 28 s (60 k-points) on 16 vCPUs (AMD EPYC).", "r²SCAN single point with band energies, 2 runs (72 atoms, 12 k-points): 30 s (bands at 42 k-points) and 30 s (bands at 36 k-points) on 16 vCPUs (AMD EPYC).", "r²SCAN+SOC single point with band energies (72 atoms, 12 k-points, with a search for the band edges over many further k-points): 43 s on 16 vCPUs (AMD EPYC).", "Together these used 53 vCPU-minutes.", "Of these, the runs added for a study of the band edges with spin–orbit coupling (methods run: r²SCAN, r²SCAN+SOC) used 38 vCPU-minutes.", "A calculation may also rest on runs that weren't added for it."]}}